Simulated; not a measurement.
{"formula": "TlZnSnBr5", "space_group": "C2/c", "property": "Bader charges", "method": {"name": "r²SCAN+rVV10, with Bader's analysis of the density", "program": "our DFT code", "known_error": "In our tests on over 100 crystals, our DFT code's and VASP's mean charges of an element differed by 0.01 e in the median, and by about 0.3 e at most, in perchlorates, where our DFT code's match a calculation with all the electrons."}, "notes": ["A Bader charge is not an oxidation state: in a salt it's usually smaller, and in an alloy it also counts how the atoms share the space.", "Our own script averages the atoms' charges, and gives any maximum of the density on a bond between two like atoms of a non-metal or metalloid to those atoms.", "The values leave out spin–orbit coupling.", "The remaining notes are on the crystal's structure and ground state.", "Without spin–orbit coupling, the gap in r²SCAN+rVV10 of a halide of Tl or Pb is typically about 10% too narrow."], "structure": {"cell": {"a": 9.336, "b": 12.578, "c": 10.071, "beta": 113.76}, "sites": [["Tl", "4e", 0, 0.3592, 0.25], ["Zn", "4e", 0, 0.683, 0.25], ["Sn", "4a", 0, 0, 0], ["Br", "4e", 0, 0.1055, 0.25], ["Br", "8f", 0.131, 0.2125, 0.6326], ["Br", "8f", 0.1734, 0.4254, 0.95]], "relaxed_in": "r²SCAN+rVV10", "starting_structure": "a calculated one from the Alexandria database"}, "values": {"mean_charges_e": {"Tl": 0.73, "Zn": 1.03, "Sn": 1.21, "Br": -0.6}, "mean_basin_volumes_Å3": {"Tl": 33.9, "Zn": 13.9, "Sn": 23.7, "Br": 39.5}}, "ground_state": {"method": "r²SCAN+rVV10", "program": "our DFT code", "energy_above_hull_meV_per_atom": 56, "magnetic_order": "none"}, "run_times": {"this_property": ["Our DFT code, r²SCAN+rVV10 single point with Bader charges (16 atoms, 84 k-points): 24 s on 16 vCPUs (Intel Xeon)."]}}